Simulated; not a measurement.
{"formula": "ZrCuAl", "space_group": "P-62m", "property": "Bader charges", "method": {"name": "r²SCAN, with Bader's analysis of the density", "program": "our DFT code", "known_error": "In our tests on over 100 crystals, our DFT code's and VASP's mean charges of an element differed by 0.01 e in the median, and by about 0.3 e at most, in perchlorates, where our DFT code's match a calculation with all the electrons."}, "notes": ["Sites are numbered by element in the order of the structure's list, and are given only where an element's atoms differ by 0.05 e or more.", "A Bader charge is not an oxidation state: in a salt it's usually smaller, and in an alloy it also counts how the atoms share the space.", "Our own script averages the atoms' charges, and gives any maximum of the density on a bond between two like atoms of a non-metal or metalloid to those atoms.", "Electrons between the atoms, as in an electride, count as an atom's unless the density has a maximum there."], "structure": {"cell": {"a": 6.579, "c": 3.962}, "sites": [["Zr", "3f", 0.4163, 0, 0], ["Cu", "1a", 0, 0, 0], ["Cu", "2d", "1/3", "2/3", 0.5], ["Al", "3g", 0.7541, 0, 0.5]], "relaxed_in": "r²SCAN", "starting_structure": "a calculated one from the Alexandria database"}, "values": {"mean_charges_e": {"Zr": 1.44, "Cu": -2.23, "Al": 0.79}, "charges_of_unlike_sites_e": {"Cu1": -2.49, "Cu2": -2.1}, "mean_basin_volumes_Å3": {"Zr": 15.2, "Cu": 22.3, "Al": 12.1}}, "ground_state": {"method": "r²SCAN", "program": "our DFT code", "energy_above_hull_meV_per_atom": 0, "magnetic_order": "none"}, "run_times": {"this_property": ["Our DFT code, r²SCAN single point with Bader charges (9 atoms, 832 k-points): 34 s on 4 vCPUs (AMD EPYC)."]}}